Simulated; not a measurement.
{"formula": "GdCoSi3", "space_group": "I4mm", "property": "electric field gradients and quadrupole couplings", "method": {"name": "r²SCAN", "program": "dft", "known_error": "In our tests on 74 crystals, none a known magnet or with a U, 83 quadrupole couplings lay typically 10% from the measured ones, but small ones can be far off, and in four salts with nearly degenerate d orbitals Fe's Mössbauer splittings were mostly 1.6 to 3 times too large."}, "notes": ["The gradients are for atoms at rest. Vzz is the tensor's principal value of largest size. A coupling is the size of eQVzz/h, for the isotope's tabulated quadrupole moment Q (Stone, IAEA, INDC(NDS)-0833, 2021). A site's number counts its element's sites in the structure's order.", "Spin–orbit coupling is left out, which can move the gradients at and beside Gd. In our tests it moved some heavy elements' by next to nothing, and Bi's in Bi₂Se₃ by over half.", "The gradient at Gd is less sure than the known error says: in our tests on three metals, Gd's was 0.4 to 1.6 times the measured one.", "The gradients are those of the magnetic state, whose order, uneven filling of the orbitals or slight distortion can give a site a gradient or an asymmetry that the structure's symmetry forbids. Where it makes a site's atoms differ, the largest is given. An NQR line leaves out the hyperfine field of that order, which would split it.", "The remaining notes are on the crystal's structure and ground state.", "r²SCAN can choose the wrong magnetic order in a metal."], "caution": "Some of these results are doubtful; see the notes after them.", "structure": {"cell": {"a": 4.053, "c": 9.51}, "sites": [["Gd", "2a", 0, 0, 0], ["Co", "2a", 0, 0, 0.3428], ["Si", "2a", 0, 0, 0.5749], ["Si", "4b", 0, 0.5, 0.2419]], "relaxed_in": "r²SCAN", "starting_structure": "a calculated one from the Materials Project"}, "values": {"sites": {"Gd": {"Vzz_1e21_V_per_m2": 4.09, "asymmetry": 0.0, "isotope": "155Gd", "quadrupole_coupling_size_MHz": 125, "highest_NQR_line_MHz": 62.7}, "Co": {"Vzz_1e21_V_per_m2": -1.78, "asymmetry": 0.0, "Vzz_axis": "along c (towards a neighbouring Si)", "isotope": "59Co", "quadrupole_coupling_size_MHz": 18.1, "highest_NQR_line_MHz": 3.87}, "Si1": {"Vzz_1e21_V_per_m2": -3.38, "asymmetry": 0.0}, "Si2": {"Vzz_1e21_V_per_m2": 5.77, "asymmetry": 0.29}}}, "ground_state": {"method": "r²SCAN", "program": "dft", "energy_above_hull_meV_per_atom": 0, "magnetic_order": "antiferromagnetic"}, "notes_on_the_results": {"notes": ["By Löwdin's projections, Co's d orbitals hold 8.09 electrons, and dxy + dx²−y² − (dxz + dyz)/2 − dz² is −0.04, with z along the axis of Vzz. These counts move charge from anions to cations, so they compare only between sites with like neighbours, and to about 0.03 electron. A positive imbalance makes Vzz more positive, but uneven p orbitals, which aren't counted, often outweigh it.", "At Gd, Si1 and Si2, a coarser mesh of k-points may change the gradient by up to a quarter, or by 0.04 × 10²¹ V/m² where it is small."]}, "run_times": {"this_property": ["r²SCAN single point with electric field gradients, 2 runs (10 atoms, spin-polarised): 24 s (1,210 k-points) and 46 s (2,352 k-points) on 16 vCPUs (AMD EPYC).", "r²SCAN single point (10 atoms, 576 k-points, spin-polarised): 21 s on 16 vCPUs (AMD EPYC).", "Together these used 24 vCPU-minutes."]}}